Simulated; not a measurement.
{"film": "amorphous In–Ga oxide (In:Ga = 2:1)", "defect": "an added O₂ molecule", "series": "O₂ molecules in amorphous In–Ga oxide (In:Ga = 2:1), from site to site", "method": "Plane-wave PAW DFT in our DFT code, at the one k-point (¼, ¼, ¼) and at the film's own fixed lattice. r²SCAN found the structures, with the middle of a smooth cutoff at 330 eV in the searches and then at 540 eV. HSE06, DD-PBE0 and HISS are single points at those structures, at 510 eV. DD-PBE0 has 1/ε∞ = 0.259 of exact exchange, by the film's calculated ε∞, and HISS is a double range-separated hybrid. An even number of electrons was relaxed without spin, and then tested for a lower magnetic state in r²SCAN, but not in the hybrids. \"HSE06, relaxed\" is no single point, but has each structure converged again in HSE06. At each charge DFT relaxed starting structures about the site. Where a first round of those gave a form of the wanted sort, with an even number of electrons, a learned potential proposed more. The lowest form of that sort was taken, which needn't be the lowest in the cell. Where hops were searched, it then settled, step by step, into any lower minimum that it reaches with its charge kept, either over less than 0.2 eV or, if that minimum is no hop away, by a way no higher than its lowest hop. The film wasn't annealed about it. The two added O stay bonded: as a molecule at 0, a superoxide at −1 and a peroxide at −2. Unlike other even forms, the molecule was relaxed with spin, as a triplet, and has to keep at least 1.4 of its spin of 2 on its own atoms. Two separate added O may lie lower, and so may the charge −4, as two oxide ions. The first starts lay within about 3.5 Å of the chosen O, and were followed wherever they relaxed to. No dispersion correction was added, which would lower a molecule's energy in the film. Its turning and rattling are treated as harmonic vibrations, which is crude in a wide void. A formation energy has the Fermi level at the same method's conduction edge, counts O from ½O₂ at rest, and has Kumagai and Oba's correction for a charge's images. A level (q/q′) is the Fermi level at which those charges' lowest forms tie. Unless they say otherwise, levels are counted from the same method's conduction edge in the perfect cell, with its atoms at rest, so a positive one is in the band. The valence edge is that cell's highest filled level, and a level under it means that the holes would rather be in the band. Two charges' forms may lie at different places, and what is calculated from both then includes the energy of that move. The edges are from a 2×2×2 mesh through Γ. Electrons that spread over more than a quarter of the atoms are the band's, and give no value. Atoms' charges and spins, lengths and harmonic wavenumbers are r²SCAN's, the last with all but the defect's own atoms held. A free energy adds the ideal gases, those atoms' modes and an O₂'s spin states, less the chosen O's three modes for each O of the film that those atoms include or replace, and no other change in the film's vibrations or edges. To see whether the glass itself had relaxed, each of r²SCAN's forms was undone and relaxed, which can miss a gain. A form one hop away wasn't, and may include one. It's the end of a hop that was recorded, and others may end lower. In, Ga and Zn count as bonded to O, F or N within 2.65, 2.35 and 2.5 Å, and to Cl within 0.35 more. Two anions are bonded within 2.1 Å, or 2.3 with Cl. A metal's count of O leaves out an added O₂. Its bond to O is broken or made if it passes that length by 0.15 Å on both sides. Coordinates are in Å from the middle of the defect's anions, or from the O that has most of a lone hole, as are a form's distances to the chosen site and to other forms. The film's change leaves out any atom that is added or taken out, with its bonds.", "film's_making": "The film is modelled by 8 cubic, periodic and stoichiometric cells of 180 atoms, with no surface and no hydrogen of their own. A learned potential cooled each from a melt, at 10 K/ps from 1,900 to 700 K, at no pressure. r²SCAN relaxed the cells to zero pressure, though a cube keeps a shear stress of about 1 GPa, and aged them: it put a vacancy (neutral, and +2) or a proton at each O, or a hydride beside each metal atom, relaxed, undid that and relaxed again, and kept any form that was over 0.04 eV lower with no O–O or metal–metal bond. A wider search can still find lower ones. A sputtered or ALD film isn't made so, and its structure may differ.", "known_errors": "At 30 sites of ten such defects in three compositions, r²SCAN's search was repeated with up to twice the starts and other random shakes. Of their 55 forms, 51 kept their energy within 0.05 eV. The other four differed by 0.3 to 0.5 eV (20 to 35% of r²SCAN's mean gap), two each way, so a search can miss a lower form. In cells four times as large, relaxed again in r²SCAN at the lower cutoff and with no new search, 55 formation energies moved by 0.13 eV, and 39 levels by 0.12 (root mean squares; both about 9% of that gap). Those of charged added O, of two holes and of two trapped electrons moved by up to 0.5. At the same structures, 16 r²SCAN levels differed in VASP by 0.04 eV, and 47 formation energies by 0.08 (root mean squares; 3 and 6% of that gap). From each method's conduction edge, 27 two-electron levels of added O, and of N, F or Cl in an O's place, lay on average 0.60 eV higher in r²SCAN than in the RPA with G₀W₀'s edge, and 0.42 higher in HSE06 (20 and 14% of G₀W₀'s gap). DD-PBE0's and HISS's differed from the RPA's by 2 and 4% of it (root mean squares).", "lab_check": "No energy or level of this defect in an amorphous film was compared with a measurement, so those and their trends with composition are unchecked. We found no sound measured energy of a peroxide of In, Ga or Zn. In crystals, the enthalpies of making Li₂O₂, SrO₂ and BaO₂ from their metals' oxides and O₂ were compared with measured ones, at 298 K and with r²SCAN's harmonic modes. HSE06's were too high by 0.29 eV for each added O (a root mean square; 49% of their size), which misses our bar of 0.2 eV, DD-PBE0's by 49%, HISS's by 41% and r²SCAN's by 27%. HSE06's changes between metals were off by 17% of the measured changes, within our bar of 50%. HSE06's gap of amorphous InGaZnO₄ is 21% under measured ones, and DD-PBE0's and HISS's are 8 to 9% over.", "cell": {"atoms": "In48 Ga24 O108", "side_Å": 13.11, "film's_density_g/cm³": 6.44}, "site": "cell 8, site 120, an O that was chosen beside its cell's widest void", "cell's_gap_eV": {"r²SCAN": 1.36, "HSE06": 2.33, "DD-PBE0": 3.1, "HISS": 3.3, "HSE06, relaxed": 2.37}, "calculated_static_permittivity_in_the_correction": 14.8, "charges": [{"charge": "0", "starting_structures": "37, of which 2 shared their charge with a band, or had another spin on the molecule", "it_is": "a triplet O₂ molecule", "bonds": ["O–O at 1.234 Å"], "its_anions": [{"atom": "O", "its_metals_(and_how_many_O_each_has)": "In at 2.33 Å (5 O), In at 2.52 Å (6 O)", "Bader_charge_e": -0.21, "spin": 0.67}, {"atom": "O", "its_metals_(and_how_many_O_each_has)": "In at 2.64 Å (6 O), In at 2.65 Å (5 O)", "Bader_charge_e": -0.11, "spin": 0.86}], "from_the_chosen_site_Å": 4.28, "film's_change": {"furthest_move": "O by 1.05 Å", "move_over_0.5_Å": "3 O", "bonds_broken": "1 In–O", "bonds_made": "1 In–O and 1 Ga–O"}, "its_own_atoms'_wavenumbers_cm⁻¹": [1343, 395, 304, 207, 182, 103], "formation_energy_eV": {"r²SCAN": 1.8, "HSE06": 2.48, "DD-PBE0": 2.47, "HISS": 2.53, "HSE06, relaxed": 2.44}, "to_add_for_a_free_energy_eV": {"against": "0.2 bar of O₂", "100 °C": 0.68}}, {"charge": "−1", "starting_structures": "15, of which 1 shared their charge with a band, or had another spin on the molecule", "it_is": "a superoxide ion", "bonds": ["O–O at 1.316 Å"], "its_anions": [{"atom": "O", "its_metals_(and_how_many_O_each_has)": "In at 2.26 Å (5 O), In at 2.38 Å (6 O)", "Bader_charge_e": -0.42, "spin": 0.42}, {"atom": "O", "its_metals_(and_how_many_O_each_has)": "In at 2.41 Å (5 O), In at 2.42 Å (6 O)", "Bader_charge_e": -0.39, "spin": 0.47}], "from_the_chosen_site_Å": 4.42, "film's_change": {"furthest_move": "O by 1.29 Å", "move_over_0.5_Å": "2 O", "bonds_made": "1 In–O and 1 Ga–O"}, "its_own_atoms'_wavenumbers_cm⁻¹": [1184, 513, 366, 255, 242, 186], "highest_filled_Kohn–Sham_level,_where_it's_over_the_valence_edge_and_lies_at_the_defect,_from_the_conduction_edge_eV": {"r²SCAN": -1.14, "HSE06, relaxed": -2.17}, "formation_energy_eV": {"r²SCAN": 0.8, "HSE06": 1.13, "DD-PBE0": 0.77, "HISS": 0.54, "HSE06, relaxed": 1.08}, "of_which_the_images'_correction_in_r²SCAN_eV": 0.06, "to_add_for_a_free_energy_eV": {"against": "0.2 bar of O₂", "100 °C": 0.74}}, {"charge": "−2", "starting_structures": "40", "it_is": "a peroxide ion", "bonds": ["O–O at 1.459 Å"], "its_anions": [{"atom": "O", "its_metals_(and_how_many_O_each_has)": "Ga at 2.19 Å (5 O), In at 2.23 Å (4 O), In at 2.27 Å (5 O)", "Bader_charge_e": -0.73}, {"atom": "O", "its_metals_(and_how_many_O_each_has)": "In at 2.18 Å (5 O), In at 2.20 Å (5 O)", "Bader_charge_e": -0.69}], "from_the_chosen_site_Å": 4.56, "film's_change": {"furthest_move": "O by 1.62 Å", "move_over_0.5_Å": "2 O", "bonds_broken": "1 In–O", "bonds_made": "3 In–O and 1 Ga–O"}, "atoms_within_3.5_Å_xyz": "O 0.18 -0.53 0.47; O -0.18 0.53 -0.47; In 2.40 -0.58 0.63; In -2.04 1.56 -0.01; In 0.92 0.43 -2.37; Ga 0.14 -2.61 -0.22; In -1.24 -0.82 2.22; O 1.28 -1.87 -1.49; O -1.10 1.34 2.13; O 2.07 1.37 1.34; O -2.72 -0.43 0.71; Ga 0.67 1.84 2.42; O -1.34 -2.67 1.00; O 1.69 -2.50 1.13; O -0.70 -0.65 -3.19; O -0.45 2.04 -2.62; O 2.19 1.94 -1.75; O 0.64 -0.84 3.28", "its_own_atoms'_wavenumbers_cm⁻¹": [913, 548, 432, 351, 322, 196], "highest_filled_Kohn–Sham_level,_where_it's_over_the_valence_edge_and_lies_at_the_defect,_from_the_conduction_edge_eV": {"r²SCAN": -0.81, "HSE06": -1.88, "DD-PBE0": -2.67, "HSE06, relaxed": -1.85}, "formation_energy_eV": {"r²SCAN": 0.23, "HSE06": 0.32, "DD-PBE0": -0.39, "HISS": -0.95, "HSE06, relaxed": 0.26}, "of_which_the_images'_correction_in_r²SCAN_eV": 0.27, "to_add_for_a_free_energy_eV": {"against": "0.2 bar of O₂", "100 °C": 0.77}}], "between_the_charges'_forms_in_r²SCAN_Å": {"0 and −1": 0.2, "0 and −2": 0.4, "−1 and −2": 0.2}, "levels_from_the_conduction_edge_eV": {"(0/−2)": {"r²SCAN": -0.78, "HSE06": -1.08, "DD-PBE0": -1.43, "HISS": -1.74, "HSE06, relaxed": -1.09}, "(0/−1)": {"r²SCAN": -1.0, "HSE06": -1.34, "DD-PBE0": -1.7, "HISS": -1.99, "HSE06, relaxed": -1.36}, "(−1/−2)": {"r²SCAN": -0.57, "HSE06": -0.81, "DD-PBE0": -1.16, "HISS": -1.5, "HSE06, relaxed": -0.82}}, "correlation_energy_U,_the_second_electron's_level_less_the_first's_eV": {"r²SCAN": 0.43, "HSE06": 0.53, "DD-PBE0": 0.54, "HISS": 0.49, "HSE06, relaxed": 0.54}, "stablest_of_these_charges_at_the_conduction_edge,_before_any_hop": {"r²SCAN": "−2", "HSE06": "−2", "DD-PBE0": "−2", "HISS": "−2", "HSE06, relaxed": "−2"}, "those_methods_agree_on_it": true, "note_on_the_runs": "A run of rough relaxations has up to four, with the time of all and the steps of the longest.", "run_times": ["rough r²SCAN relaxations of a search, in our DFT code, 11 runs (180 to 182 atoms): 48 to 3,790 s each on 8 vCPUs (AMD EPYC, AMD EPYC 9755, Intel Xeon).", "rough r²SCAN relaxations of a search, in our DFT code, 30 runs (180 to 182 atoms): 107 to 2,010 s each on 4 vCPUs (AMD EPYC, Intel Xeon).", "relaxations with a learned potential, and not DFT, 2 runs (182 atoms): 8 to 12 s each on one shared H100.", "r²SCAN relaxation and single point, in our DFT code (182 atoms): 508 s on 16 vCPUs (Intel Xeon).", "single points in HSE06, DD-PBE0, HISS, with the search for lower states, in our DFT code, 3 runs (182 atoms): 44 to 286 s each on one H100.", "HSE06 relaxation and single point, in our DFT code, 3 runs (182 atoms): 31 to 119 s each on one H100.", "r²SCAN force constants by finite differences, in our DFT code, 4 runs (180 to 182 atoms): 330 to 1,133 s each on 8 vCPUs (AMD EPYC, Intel Xeon).", "r²SCAN relaxation and single point, in our DFT code, 5 runs (180 to 182 atoms): 176 to 534 s each on 8 vCPUs (AMD EPYC, Intel Xeon).", "the molecule O₂ in each method, in our DFT code (2 atoms): 82 s on one H200.", "single points in HSE06, DD-PBE0, HISS, with the search for lower states, in our DFT code (180 atoms): 38 s on one H200.", "HSE06 relaxation and single point, in our DFT code (180 atoms): 20 s on one H200.", "single points in r²SCAN, HSE06, DD-PBE0, HISS, with the search for lower states, in our DFT code (180 atoms): 149 s on one H200.", "single points in HSE06, with the search for lower states, in our DFT code (180 atoms): 36 s on one H200."]}